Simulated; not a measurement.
{"formula": "Cs2KMnF6", "space_group": "I4/mmm", "property": "magnetic ground state among collinear orders", "method": {"name": "r²SCAN+U (U = 1.7 eV on Mn)", "program": "dft", "known_error": "On oxides and halides with a U in our tests, it told rightly whether a magnet has a net moment or is an antiferromagnet in 158 of 184, missed measured ordered moments by 0.3 μB on average, and gave an order to 10 of 11 that really have none. Its competing phases and elements may have used any of our builds. Put on one zero, their energies agreed within 0.13 meV per atom in nine of ten, but about one magnetic run in fifty ended in another state."}, "notes": ["The moments are spins alone, and a site's is that within a sphere whose radius is about 0.4 of its atom's shortest bond.", "A label such as F1 counts that element's sites, in the structure's order.", "In our tests on five chlorides and bromides, the gap in r²SCAN with a U was up to 1.5 eV too narrow. We have tested no fluoride, whose gap may be several eV too narrow.", "With a U, an order of the d orbitals can distort a crystal far more than it really does."], "caution": "Some of these results are doubtful; see the notes after them.", "structure": {"cell": {"a": 6.293, "c": 9.332}, "sites": [["Cs", "4d", 0, 0.5, 0.25], ["K", "2a", 0, 0, 0], ["Mn", "2b", 0, 0, 0.5], ["F", "4e", 0, 0, 0.2743], ["F", "8h", 0.2893, 0.2893, 0]], "relaxed_in": "r²SCAN+U (U = 1.7 eV on Mn)", "starting_structure": "a calculated one from the Materials Project"}, "values": {"magnetic_order": "ferromagnetic", "kind_of_order_is_decided_in_this_method": false, "net_moment_μB_per_formula_unit": 4.0, "magnetisation_T": 0.25, "site_moments_μB": {"Mn": 3.31, "F1": 0.06}, "list_of_orders": [{"order": "spins opposed in all of the Mn–Mn pairs at 6.29 Å and half at 6.45 Å", "energy_meV_per_magnetic_atom": -0.1}, {"order": "spins opposed in half of the Mn–Mn pairs at 6.29 Å and half at 6.45 Å", "energy_meV_per_magnetic_atom": 0.0}, {"order": "spins opposed in none of the Mn–Mn pairs at 6.29 Å and all at 6.45 Å", "energy_meV_per_magnetic_atom": 0.0}, {"order": "parallel spins", "energy_meV_per_magnetic_atom": 0}]}, "ground_state": {"method": "r²SCAN+U", "program": "dft", "energy_above_hull_meV_per_atom": 0}, "notes_on_the_results": {"notes": ["By their coarse meshes of k-points, the list's energies can be several meV off.", "The lowest orders that were compared lie within 1 meV per magnetic atom of each other, so in this method the crystal would order only below about 10 K, if at all, unless other pairs of spins couple more strongly.", "The crystal's relaxation began in space group Fm-3m with 10 atoms in the primitive cell, and didn't keep that symmetry.", "The magnetic order is undecided, since the lowest states are too close to rank with confidence. One of them has opposed spins and no net moment, and the values are for another.", "No state is clearly lower than this one, of those found from four collinear starts. The list's distances and energies, per Mn, are from rougher runs with fewer k-points, on the structure relaxed from parallel spins. With the full k-points, and relaxed only where that promised a gain, the best other state lies 0.1 meV per Mn lower. That is so slight that parallel spins are shown by convention. In the rougher runs, an opposed order at 0.0 meV per Mn has a gap in r²SCAN+U that is 0.13 eV wider than parallel spins'.", "The electrons with a U may settle in several states, and this is the lowest that a search found in this cell. The orbitals with a U have less symmetry than the starting structure, and the atoms were free to follow. A run that starts from free atoms' orbitals, with high parallel spins, ends instead in a metal. That lies 21 meV per atom above the lowest state that a search of the orbitals finds, with both on a starting guess that a learned potential had relaxed and DFT hadn't."]}}